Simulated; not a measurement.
{"formula": "PtSnS", "space_group": "Pca2_1", "property": "refractive index and optical absorption", "method": {"name": "r²SCAN by independent particles, moved to HSE06's gap, without excitons, local fields, phonons or spin–orbit coupling", "program": "dft", "known_error": "In our tests on 54 crystals with direct gaps over 1.2 eV, it missed the refractive index measured below the gap by 3% on average, while Abbe numbers were about a quarter too high, and absorption near the edge was often only half the measured."}, "notes": ["If p, d or f levels of Pt form a band edge, spin–orbit coupling mixes them, which can brighten a weak or forbidden transition, though not one that parity forbids, and can shrink the spread between polarisations.", "The onsets share the error of HSE06's gap. In our tests on nine compounds of Pd, Pt or Ir without moments, none an oxide, fluoride or chloride, HSE06 missed the measured gap by 0.3 eV on average, either way.", "Coordinates of k are in the reciprocal axes of the conventional cell."], "caution": "Some of these results are doubtful; see the notes after them.", "structure": {"cell": {"a": 6.166, "b": 6.173, "c": 6.144}, "sites": [["Pt", "4a", 0.0072, 0.2359, 0], ["Sn", "4a", 0.1164, 0.6334, 0.1131], ["S", "4a", 0.1196, 0.1278, 0.3788]], "relaxed_in": "r²SCAN", "starting_structure": "a calculated one from the Open Quantum Materials Database"}, "values": {"refractive_index_at_long_wavelengths": 3.99, "electronic_permittivity": 15.9, "refractive_index_at_589_nm": 4.76, "refractive_index_at_589_nm_by_polarisation": {"along a": 4.73, "along b": 4.81, "along c": 4.75}, "birefringence_at_long_wavelengths": 0.035, "birefringence_at_589_nm": 0.079, "abbe_number": null, "onset_of_direct_absorption_at_1_per_μm_eV": 1.47, "onset_above_band_gap_eV": 0.45, "onset_of_direct_absorption_at_10_per_μm_eV": 1.65, "direct_absorption_at_589_nm_per_μm": 25, "efficiency_of_an_ideal_solar_cell_0.5_μm_thick_by_direct_absorption_percent": 21.2}, "ground_state": {"method": "r²SCAN", "program": "dft", "energy_above_hull_meV_per_atom": 0, "magnetic_order": "none"}, "notes_on_the_results": {"notes": ["Every transition is moved up by 0.27 eV, which makes the least direct gap 1.23 eV, as in HSE06. The band gap in HSE06 is 1.02 eV, and without phonons nothing is absorbed between the two.", "The transition across r²SCAN's least direct gap, at a point near k = (0, 0.17, 0), is weak: its Kane energy 2|p|²/m is 0.10 eV, as a mean over polarisations (0.31 along a, 0.00 along b and 0.00 along c). The first transition at that point whose mean Kane energy is 1 eV or more lies 1.14 eV higher.", "Some polarisation reaches 1 per μm at 1.37 eV, and at 1.57 eV all of them do, a spread of 0.20 eV. By axis, it is first reached at 1.37 eV along a, 1.57 eV along b and 1.46 eV along c.", "Up to 8 eV, the mean ε₂, smoothed, has a peak of 24 at 3.1 eV.", "Light of 589 nm lies above the direct gap, so the index there is the real part of a complex one, which we haven't tested and which can change fast with the wavelength. The mean index rises by 0.0022 from 656 to 486 nm, for an Abbe number of 1708.9, which doesn't count, since the crystal absorbs at or near those wavelengths.", "Sunlight (AM1.5G) offers 47.2 mA/cm² above the band gap of 1.02 eV, of which a film 500 nm thick on a mirror, with no reflection at its front, absorbs 32.1. With only the radiative loss of a perfect absorber with that gap, a film's efficiency would be 21.2%.", "The remaining notes are on the crystal's structure and ground state.", "At its size, the gap in r²SCAN is typically 20 to 40% too narrow, by our tests, and can be under half the real one."]}, "run_times": {"this_property": ["HSE06 single point with band energies, 2 runs (12 atoms, 54 k-points): 75 s (bands at 5 k-points) and 87 s (bands at 1 k-point) on 16 vCPUs (AMD EPYC).", "HSE06 single point (12 atoms, 54 k-points): 33 s on 16 vCPUs (AMD EPYC).", "r²SCAN single point with independent-particle optics, 2 runs (12 atoms, 128 k-points): 35 s (1 k-point for the optics, 38 empty bands) and 6.4 min (66 empty bands) on 4 vCPUs (AMD EPYC).", "Together these used 80 vCPU-minutes."]}}